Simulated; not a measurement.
{"formula": "SrCa(O2)2", "space_group": "C2", "property": "band gap", "method": {"name": "HSE06, without phonons or spin–orbit coupling, but for the values that name the coupling", "program": "dft"}, "notes": ["HSE06's band edges were sought on its k-mesh, at points where the ground state's bands lie at or near their edges, and where its own levels pointed to a narrower gap. So a place that symmetry doesn't fix is usually taken from those bands, and is only rough.", "Coordinates of k are in the reciprocal axes of the conventional cell."], "values": {"band_gap_eV": 5.1, "gap_type": "indirect", "valence_top_at": "zone-boundary point k = (1, 0, 0)", "conduction_bottom_at": "near k = (0, 0.13, 0)", "least_direct_gap_eV": 5.63, "least_direct_gap_at": "near k = (0, 0.18, 0)", "band_gap_with_spin_orbit_eV": 5.1}, "structure": {"cell": {"a": 7.007, "b": 3.729, "c": 7.23, "beta": 118.41}, "sites": [["Sr", "2a", 0, 0, 0], ["Ca", "2b", 0, 0.2979, 0.5], ["O", "4c", 0.2297, -0.0021, 0.8198], ["O", "4c", 0.2503, 0.7996, 0.6507]], "relaxed_in": "r²SCAN", "starting_structure": "a calculated one from the Open Quantum Materials Database"}, "ground_state": {"method": "r²SCAN", "program": "dft", "energy_above_hull_meV_per_atom": 18, "band_gap_eV": 3.58, "magnetic_order": "none"}, "notes_on_the_results": {"notes": ["Spin–orbit coupling doesn't change the gap in r²SCAN on this structure, and so is taken not to change HSE06's."], "on_the_method": {"known_error": "In our tests on crystals other than halides to which it gave 4 to 6 eV, HSE06 missed 14 measured band gaps by 0.4 eV on average, nearly always too narrow, and 28 edges of absorption by as much, either way."}}, "run_times": {"this_property": ["HSE06 single point with band energies (6 atoms, 64 k-points, bands at 2 k-points): 21 s on 16 vCPUs (AMD EPYC).", "r²SCAN+SOC single point with band energies (6 atoms, 120 k-points, with a search for the band edges): 43 s on 16 vCPUs (AMD EPYC).", "Together these used 17 vCPU-minutes.", "Of these, the runs added for a study of the band edges with spin–orbit coupling used 11 vCPU-minutes."]}}